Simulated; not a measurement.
{"material": "amorphous Ni₅₄Ti₂₇Mo₁₉", "nominal_atomic_percent": {"Mo": 19.0, "Ni": 54.0, "Ti": 27.0}, "how_its_cells_were_made": "The learned potential PET-MAD-S 1.6 cooled 6 melts of about 100 atoms (starting temperature 1700 to 2000 K) at 13 to 15 K/ps, with its pressure corrected to DFT's, to 45% of their starting temperature, and then to 300 K in a few ps. VASP, in r²SCAN at one k-point, without spin, then relaxed each glass's atoms and volume at 0 K. So fast a quench leaves more disorder than a real glass has, and the composition may really crystallise or unmix.", "cells": 6, "density": {"method": "The volume that VASP's r²SCAN gave after the learned potential's quench.", "known_error": "Against 31 measured amorphous metals it was 3% high on average, and its root-mean-square error in a change was 9%.", "g_per_cm3": 7.97}, "resistivity": {"method": "Calculated by the Kubo–Greenwood formula, in r²SCAN without spin, by our plane-wave PAW DFT code, at 500 eV on a shifted 3×3×3 mesh. The formula's delta function is broadened to a half-width of 0.1 eV at 1/e of its height. The cells' conductivities are averaged over the axes and then over the cells. The structure is VASP's relaxed one, with no thermal motion, so the temperature enters only by the Fermi function. Spin–orbit coupling, localisation beyond the cell, and a real sample's impurities, voids and surfaces are left out.", "known_error": "It narrowly missed our bar on 93 measured amorphous metals with under 40% of Mn, Fe and Co. It was about 10% low on average, and the root-mean-square error of the logarithm was 26% (32% among films), against 53% for one constant. By a split made afterwards, the 71 that are based on transition metals give 21% against 28%, with 83% of clearly different pairs in the right order, where our bar is 85%. All ten that measure over 300 µΩ cm came out at 0.4 to 0.7 of that. Only one of the 93 held nitrogen, and none was a boride or phosphide of an early transition metal.", "numerical_tests": "In tests on other cells, a 4×4×4 mesh moved seven resistivities by −2 to +7%. In PBEsol, 200 atoms moved three glasses' by about 1%, and raised a better conductor's by 19%. Our own sum on VASP's matrix elements agreed within 3% in three cells, in r²SCAN and PBEsol.", "cautions": ["Some of these results are doubtful; see the notes after them."], "at_300_k_microohm_cm": 158.0, "its_standard_error_over_the_cells": 4.0, "by_cell_microohm_cm": {"1": 169.0, "2": 147.0, "3": 173.0, "4": 154.0, "5": 152.0, "6": 155.0}, "at_other_broadenings_microohm_cm": {"0.05 eV": 157.0, "0.2 eV": 154.0, "0.4 eV": 147.0}, "notes_on_the_results": {"cautions": ["In cells 1, 3 and 5, the program found no broadening at which the conductivity is level at 300 K.", "Among the checked alloys that were calculated at 100 to 200 µΩ cm, one constant did as well as this method (22%), so a small difference from another such alloy may not be real."]}}, "thermal_conductivity": {"method": "The electrons' part is from the same Kubo–Greenwood sums, in r²SCAN without spin, by our plane-wave PAW DFT code. The vibrations' part is by the harmonic theory of Allen and Feldman, in r²SCAN without spin, by our plane-wave PAW DFT code. That relaxed the atoms of cells 1 and 2 again, and found the force constants by perturbation theory, at 500 eV and Γ with the levels smeared by 0.2 eV. They were interpolated to 4×4×4 wavevectors, and the theory's delta function was given a standard deviation of 0.61 meV. The structure is frozen at every temperature. Anharmonicity and the long free paths of sound waves are left out.", "known_error": "It failed our check on 17 totals from laboratories, with a root-mean-square error of the logarithm of 44%, against 42% for a guess from one resistivity for all. Without one paper's three Fe–Sn films, whose values are indirect, those are 27 and 39%. By a split made afterwards, the seven non-magnetic ones, all bulk glasses of Zr or Pd, give 9 and 15%, but are too few to judge by. The electrons' part has the resistivity's error. In five non-magnetic glasses the vibrations' part was 0.4 to 0.8 of what the measured total leaves after the Wiedemann–Franz law. Only room temperature was compared.", "total_at_300_k_w_per_m_k": 5.47, "electrons_part_at_300_k_w_per_m_k": 4.65, "their_lorenz_number_v2_per_k2": 2.44e-08, "vibrations_part_at_300_k_w_per_m_k": 0.82, "total_by_temperature_w_per_m_k": {"100 K": 2.14, "150 K": 3.04, "200 K": 3.87, "250 K": 4.67, "300 K": 5.47, "400 K": 7.07, "500 K": 8.67, "600 K": 10.3}}, "thermopower": {"method": "The same Kubo–Greenwood sums, in r²SCAN without spin, by our plane-wave PAW DFT code.", "known_error": "It isn't converged in the mesh or the broadening, and halving or doubling that flipped its sign in about a third of 270 alloys. In three papers' nine glasses, eight of them based on Ca or Ga, its sign was right, and its root-mean-square error was 4 µV/K, against 6 for guessing zero. It didn't follow their changes with composition.", "at_300_k_microvolt_per_k": 1.4, "its_standard_error_over_the_cells": 0.7, "at_other_broadenings_microvolt_per_k": {"0.05 eV": 0.3, "0.2 eV": 2.0}}, "density_of_states": {"method": "Our sums over the same levels, in r²SCAN without spin, by our plane-wave PAW DFT code, each broadened by exp(−x²/s²) with s = 0.15 eV, and counting both spins.", "known_error": "It wasn't checked against measurements. A measured Sommerfeld coefficient is larger than the bare one, by the electrons' coupling to vibrations and spins.", "at_the_fermi_level_per_ev_and_atom": 0.85, "bare_sommerfeld_coefficient_mj_per_k2_and_mole_of_atoms": 2.0, "by_depth_below_the_fermi_level_per_ev_and_atom": {"0.5 eV": 1.06, "1 eV": 1.46, "1.5 eV": 1.87, "2 eV": 1.88, "2.5 eV": 2.01, "3 eV": 1.98, "3.5 eV": 1.44, "4 eV": 1.21, "4.5 eV": 0.79, "5 eV": 0.37, "5.5 eV": 0.24, "6 eV": 0.15, "6.5 eV": 0.13, "7 eV": 0.1, "7.5 eV": 0.07, "8 eV": 0.06}}, "thermodynamics": {"method": "Our harmonic sums over the modes of cells 1 and 2, in r²SCAN without spin, by our plane-wave PAW DFT code, at constant volume and with no part for electrons or spins.", "known_error": "They weren't checked against measurements. They leave out anharmonicity, expansion, the glass transition and the configurational entropy.", "heat_capacity_j_per_g_k": {"100 K": 0.229, "150 K": 0.302, "200 K": 0.338, "250 K": 0.357, "300 K": 0.369, "400 K": 0.38, "500 K": 0.386, "600 K": 0.389}, "vibrational_entropy_at_300_k_j_per_k_and_mole_of_atoms": 31.1, "zero_point_energy_mev_per_atom": 34.6}, "run_times": ["r²SCAN ground state and Kubo–Greenwood sums in our DFT code, 6 runs (100 atoms): 277 to 301 s each on 16 vCPUs (AMD EPYC).", "r²SCAN relaxation, perturbation theory and Allen–Feldman sums in our DFT code, 2 runs (100 atoms): 813 s each on 16 vCPUs (AMD EPYC)."]}